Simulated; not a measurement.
{"formula": "Ti4TaAl5", "space_group": "P4/mmm", "property": "optical response and colour of a metal", "method": {"name": "r²SCAN", "program": "dft", "known_error": "In our tests on 21 metals, its reflectance near 633 nm missed the measured one by 4 percentage points in the median, but by 19 to 28 in copper, TiN and AuAl₂, and in an earlier test by 38 in VN."}, "notes": ["The spectrum is that of independent particles, without local fields or spin–orbit coupling. The free electrons' damping isn't calculated, but taken as 0.1 eV. The transitions between bands are smeared by 0.1 eV, and their lifetimes, which would smooth peaks and dips, are left out.", "A reflectance is a flat surface's at normal incidence, and the colour is that of its mirror reflection in daylight. They and ε are means over polarisations. The film is free-standing and has that mean ε, and the sunlight is AM1.5G. The sphere is far smaller than the wavelength, and a value for a range is a mean over photon energy.", "The lowest plasmon is taken as the first energy at which ε₁ rises through zero with an ε₂ under 2, or under 5 if that zero is sharp. The strongest peak of energy loss can lie far higher. Over 8 eV ε₁ often grazes zero, so the plasmon can be many eV wide, and another zero could have counted. Its energy hasn't been tested against measurement."], "values": {"unscreened_plasma_energy_of_free_electrons_eV": 4.63, "least_unscreened_plasma_energy_over_polarisations_eV": 3.95, "polarisation_of_plasmon_and_onset": "across c", "lowest_plasmon_eV": 17.36, "interband_onset_eV": null, "reflectance_percent": {"450 nm": 49, "550 nm": 50, "633 nm": 51, "650 nm": 52}, "permittivity_at_633_nm": {"ε1": -0.21, "ε2": 17}, "interband_ε2": {"0.5 eV": 63, "0.75 eV": 33, "1 eV": 24, "1.25 eV": 23, "1.5 eV": 20, "2 eV": 17, "3 eV": 13, "5 eV": 9.0}, "plasmonic_quality_−ε1/ε2_at_633_nm": 0.01, "colour_CIELAB": {"L*": 76, "a*": 0, "b*": 1, "C*": 1}, "sunlight_absorbed_by_an_opaque_piece_percent": 42, "daylight_through_a_10_nm_film_percent": 27, "width_of_hyperbolic_range_eV": 0.0, "absorption_of_a_small_sphere_in_water_um2_per_um3": {"400 to 700 nm": 16, "700 to 1350 nm": 6.4}, "mean_interband_ε2_from_800_to_2500_nm": 30}, "structure": {"cell": {"a": 2.816, "c": 20.383}, "sites": [["Ti", "2g", 0, 0, 0.2024], ["Ti", "2g", 0, 0, 0.4008], ["Ta", "1a", 0, 0, 0], ["Al", "1d", 0.5, 0.5, 0.5], ["Al", "2h", 0.5, 0.5, 0.1021], ["Al", "2h", 0.5, 0.5, 0.3014]], "relaxed_in": "r²SCAN", "starting_structure": "a calculated one from the Alexandria database"}, "ground_state": {"method": "r²SCAN", "program": "dft", "energy_above_hull_meV_per_atom": 16, "magnetic_order": "none"}, "notes_on_the_results": {"notes": ["The free electrons' plasma energy is 4.63 eV (4.9 across c and 3.9 along c). The plasmon is given for light polarised across c, where the crystal conducts best. That polarisation's ε₁ first rises through zero at 1.89 eV, but with an ε₂ of 17 that is too damped to count as a plasmon. The lowest zero that is sharp, or has little loss, is the plasmon at 17.36 eV.", "Up to 8 eV, the mean ε₂ of the transitions between bands has a local peak of 12 at 6.2 eV. For light polarised across c, the ε₂ of the transitions between bands is already over 1 at 0.3 eV, the lowest energy that is looked at, so no onset is given. A clear window, in which it stays under 1 just above the plasmon, is looked for only where the plasmon lies under 5 eV.", "At 633 nm, by axis, ε is 0.56 + 17i across c and −1.7 + 16i along c.", "The absorption of a small sphere of it in water has no strong, clear peak between 0.5 and 5 eV, but rises to 45 μm² per μm³ by 5 eV. The sphere's plasmon needs ε₁ near −3.5 and a small ε₂.", "From 1.90 eV to 2.70 eV, ε₁ is negative for one polarisation and positive for another, and that is the widest of several such stretches. But to count as hyperbolic it has to be larger in size than ε₂ in both, and no such range is 0.05 eV wide. Within that stretch it comes nearest at 2.10 eV, where ε is 0.93 + 17i across c and −0.82 + 16i along c."]}, "run_times": {"this_property": ["r²SCAN single point with independent-particle optics (10 atoms, 484 k-points, 242-point k-mesh for the optics, 114 bands, k·p interpolation between the k-points): 75 s on 4 vCPUs (AMD EPYC)."]}}